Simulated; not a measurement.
{"step": "Cu(iPr-amd)* → Cu* + iPr-amd*", "abbreviations": {"iPr-amd": "N,N'-diisopropylacetamidinate, C8H17N2"}, "face": "θ-CuAl₂(001)", "about": "Part of a network of reactions for the thermal atomic layer deposition of CuAl2 on itself. The slab was cut from the crystal at rev-vdW-DF2's lattice (a = 6.044, c = 4.870 Å), and is 7.1 Å thick, with its lowest 55% of atoms held and Al outermost. In rev-vdW-DF2 it had the lowest surface energy of 29 endings of 9 low-index faces that aren't polar, each in its smallest cell, at chemical potentials midway between those of the film's equilibria with its two neighbouring solids. In rev-vdW-DF2's tests of this slab with Cl, CO and an adatom, a finer k-mesh than the energies' moved an energy of adsorption by up to 0.07 eV (5.8%), a wider cell (where the site was the same) by 0.02 eV (1.8%), and more held layers by 0.10 eV (8.0%), where the percentages are of those energies' mean size. The film is taken to be this form of the crystal, though it may grow in another, or be amorphous.", "method": "Plane-wave PAW DFT in our DFT code. rev-vdW-DF2 made the structures and vibrations, from starts that learned potentials proposed, and r²SCAN+rVV10, optB88-vdW and RPBE are single points on those structures. optB88-vdW is close kin to rev-vdW-DF2, so their agreement shows little, and RPBE has no dispersion, so it binds large fragments too weakly. A star marks what is adsorbed. Each fragment is alone in its cell on a clean face, where a film that grows is crowded and rough. Energies are electronic, with no zero-point energy unless they say so. The slab is Al80Cu30, with its lowest 60 atoms held, in a cell of 1.83 nm² by 25 Å, with a dipole correction. Its k-mesh is 2×2 shifted for structures and 3×3 for energies, which are extrapolated from a Gaussian smearing of 0.2 eV. Each energy had a search for lower electronic states. rev-vdW-DF2's also tested for a magnet, and the other methods have spin only where it found one. Wavenumbers are with the slab held still, so by the reduced mass the stretch of a bond to one of its atoms is too low, by up to about half where that atom is much the lighter. Reactants and products are each at their lowest found, and apart, from runs that aren't among those timed here. For a metal complex that any cycle doses, a whole silane, H2, O2, O3 and N2O, that is only among the forms in which it lands from the gas. Free molecules and solids were relaxed in rev-vdW-DF2 too, in cells and meshes of their own, and each method has one cutoff for them and the slab. Atoms count as bonded within 1.22 times the sum of their covalent radii plus 0.1 Å, and hollows of different stacking aren't told apart.", "search": "The learned potential PET-MAD began 32 scans, and refined the lowest, which it also tried at 24 other places. Another learned potential climbed from 32 copies of the lowest tops. DFT tried 3 of the lowest paths, and a lower one may exist. Moves between sites and conformers are taken to be faster than the step. One calculator jumped between all these structures, which is the likely cause of any warning on its trajectory's energy.", "known_errors": ["Against 15 barriers of small molecules on Ru, Rh, Ir and NiAl, derived from measurements (three are those of functionals that match molecular beams, one of them RPBE), the mean absolute error was 0.41 eV (46% of the mean size) in rev-vdW-DF2, 0.50 (55%) in r²SCAN+rVV10, 0.35 (39%) in optB88-vdW and 0.16 (18%) in RPBE. On average rev-vdW-DF2 put the 7 from the gas 0.56 eV (77%) too low, the 5 splittings on the surface 0.29 eV (31%) too low and the 3 recombinations 0.28 eV (22%) too high. In rev-vdW-DF2, 29 differences between them of over 0.2 eV (0.87 on average) were 58% off, and 86% had the right sign. So rev-vdW-DF2 missed our pass mark (0.2 eV and 25%, with differences under 50% off and 85% right in sign). RPBE met it. Trends between faces are barely tested. No measured case had a halogen, a precursor or a large ligand, or was on Mo or a silicide.", "In all 26 whole reactions that were checked against tabulated enthalpies (of metal halides, carbonyls and RuO₄), all four methods put the way from the gaseous precursor to the film too far uphill, by a mean 1.6 to 1.9 eV a molecule (47% to 57% of the mean size). Their spread doesn't show this error, and how it's shared among the steps is unknown.", "A random 162 steps were searched again on PET-MAD alone, about three times as hard and from another seed. In rev-vdW-DF2 its top was over 0.1 eV lower (about 14% of a typical barrier) in 24, and that much higher in 11. Only 10 of the lower ones were converged saddles that lead to the products, and those were at most 0.5 eV lower.", "As a test of the program alone, VASP made r²SCAN+rVV10 single points on the same structures for 1099 steps of smaller fragments without spin. Its barriers differed from our DFT code's by a mean 0.004 eV (0.6% of their mean size), and by at most 0.03."], "outcome": "The top is a saddle that was converged on DFT's forces, with a negative curvature along its mode. DFT relaxations from its two sides gave the structures before and after it. Those could stop at 0.05 eV/Å, so either may be a shelf and no true minimum.", "top_above_the_reactants_eV": {"rev-vdW-DF2": 0.62, "r²SCAN+rVV10": 0.74, "optB88-vdW": 0.57, "RPBE": 0.77, "range": "0.20 eV, 30% of their mean size (0.17 eV without RPBE)"}, "top_above_the_free_molecule_eV": {"rev-vdW-DF2": -3.7, "r²SCAN+rVV10": -3.94, "optB88-vdW": -3.86, "RPBE": -2.1, "range": "1.84 eV, 54% of their mean size (0.24 eV without RPBE)", "signs": "agree"}, "reaction_energy_eV": {"rev-vdW-DF2": -0.09, "r²SCAN+rVV10": -0.16, "optB88-vdW": -0.16, "RPBE": 0.02, "range": "0.18 eV, 167% of their mean size (0.07 eV without RPBE)", "signs": "too near zero to tell"}, "rates": {"about": "By transition-state theory, at kT/h over the highest in free energy of the top and the two sides, with no tunnelling, diffusion or count of equivalent paths. Where two fragments meet, a constant is per site, and is to be multiplied by both coverages. The adsorbate's atoms vibrate harmonically on a rigid slab, with imaginary modes and those under 50 cm⁻¹ raised to that, which understates the entropy of what is loosely bound.", "°C": [200, 300, 400], "forward": {"rev-vdW-DF2_zero_point_change_to_the_top_eV": -0.01, "rev-vdW-DF2_prefactor_over_the_top_at_300_°C_per_s": "2.3e+12", "log10_rate_constant_per_s": {"rev-vdW-DF2": [5.9, 7.0, 7.8], "r²SCAN+rVV10": [4.6, 6.0, 7.0], "optB88-vdW": [6.4, 7.4, 8.2], "RPBE": [4.2, 5.7, 6.7], "range": [2.2, 1.7, 1.5], "range_without_RPBE": [1.8, 1.4, 1.2]}}, "backward": {"rev-vdW-DF2_zero_point_change_to_the_top_eV": -0.02, "rev-vdW-DF2_prefactor_over_the_top_at_300_°C_per_s": "3.7e+12", "log10_rate_constant_per_s": {"rev-vdW-DF2": [5.2, 6.5, 7.4], "r²SCAN+rVV10": [3.2, 4.9, 6.0], "optB88-vdW": [5.0, 6.3, 7.2], "RPBE": [4.8, 6.1, 7.1], "range": [2.0, 1.6, 1.4], "range_without_RPBE": [2.0, 1.6, 1.4]}}, "from_the_gas": {"about": "Of an ideal gas that is trapped at every collision, and then either leaves or takes this step, on 15 sites a nm².", "collisions_per_site_and_s_at_10_Pa": [5600.0, 5100.0, 4700.0], "log10_chance_per_collision": {"rev-vdW-DF2": [0.0, 0.0, 0.0], "r²SCAN+rVV10": [0.0, 0.0, 0.0], "optB88-vdW": [0.0, 0.0, 0.0], "RPBE": [0.0, 0.0, 0.0], "range": [0.0, 0.0, 0.0], "range_without_RPBE": [0.0, 0.0, 0.0]}}}, "in_rev-vdW-DF2": {"apart": {"Cu(iPr-amd)*": "Cu to 4 Al and 1 Cu; N to 1 Al", "Cu*": "Cu to 4 Al and 2 Cu", "iPr-amd*": "N to 1 Al (×2)"}, "along_the_path": {"before": {"eV_against_the_top_on_the_structures_mesh": -0.66, "parting_Cu1–N7_Å": 1.91, "bonded": "Cu to 4 Al and 1 Cu; N to 1 Al"}, "top": {"eV_against_the_top_on_the_structures_mesh": 0.0, "parting_Cu1–N7_Å": 2.91, "bonded": "Cu to 2 Al and 1 Cu; N to 1 Al (×2)"}, "after": {"eV_against_the_top_on_the_structures_mesh": -0.42, "parting_Cu1–N7_Å": 4.65, "bonded": "Cu to 4 Al and 2 Cu; N to 1 Al (×2)"}}, "at_the_top": {"bonds_to_the_slab_Å": {"Cu1–Al(s)": [2.33, 2.36], "Cu1–Cu(s)": [2.47], "N7–Al(s)": [2.02], "N18–Al(s)": [1.96]}, "own_bonds_Å": {"C2–C6": 1.52, "C6–N7": 1.36, "N7–C8": 1.5, "C8–C10": 1.53, "C8–C14": 1.53, "C6–N18": 1.34, "N18–C19": 1.49, "C19–C21": 1.53, "C19–C25": 1.53}, "bader_charge_e": -1.75, "bader_charges_e": {"Cu1": -0.72, "C2": 0.02, "C6": 0.98, "N7": -1.31, "C8": 0.33, "C10": 0.01, "C14": 0.0, "N18": -1.36, "C19": 0.31, "C21": 0.02, "C25": 0.02}, "work_function_eV": {"clean": 4.06, "with_it": 3.35}, "d_band_centre_of_the_bonded_atoms_when_clean_eV": -3.83, "largest_move_of_a_slab_atom_Å": 0.59, "wavenumbers_cm-1": "14 37 45 54 76 84 107 138 146 148 161 162 169 184 218 228 234 244 294 323 327 385 413 434 463 490 502 575 677 776 817 868 894 896 907 927 929 995 1004 1020 1097 1112 1120 1127 1154 1160 1279 1303 1321 1343 1347 1350 1358 1362 1367 1375 1418 1419 1420 1426 1431 1434 1439 1446 1454 1465 1485 2792 2921 2924 2935 2939 2957 2982 2988 2995 2999 3001 3003 3010 3014 3023 3025 3145", "structure_Å": "Cu1 0.00 0.00 1.29; C2 2.05 -1.82 4.56; H3 1.12 -1.44 5.00; H4 2.85 -1.15 4.86; H5 2.25 -2.81 4.99; C6 1.93 -1.88 3.05; N7 0.85 -2.50 2.50; C8 -0.12 -3.12 3.46; H9 0.38 -3.24 4.43; C10 -1.35 -2.23 3.68; H11 -1.95 -2.15 2.76; H12 -1.98 -2.65 4.48; H13 -1.05 -1.21 3.97; C14 -0.51 -4.54 3.05; H15 0.38 -5.17 2.91; H16 -1.09 -4.56 2.11; H17 -1.14 -4.98 3.84; N18 2.87 -1.30 2.29; C19 4.18 -0.86 2.86; H20 4.77 -0.64 1.94; C21 4.99 -1.96 3.55; H22 4.97 -2.88 2.95; H23 4.63 -2.20 4.56; H24 6.04 -1.63 3.63; C25 4.15 0.49 3.60; H26 3.80 0.42 4.64; H27 3.52 1.20 3.06; H28 5.18 0.90 3.63; Cu(s) 0.77 -0.71 -0.95; Al(s) 1.05 1.73 0.13; Al(s) -1.73 -0.90 -0.03; Al(s) 0.69 -2.82 0.52; Al(s) 2.86 -0.86 0.39"}}, "notes": ["Whatever has over nine atoms other than H is in a wider cell than the rest. Each energy is taken against its own cell's clean slab."], "doubts": ["Some of these results are doubtful; see the notes after them."], "notes_on_the_results": {"doubts": ["Cu* moves distant atoms of the slab by up to 0.63 Å, so its energy may include a change of the face itself.", "On a rigid slab the saddle has no imaginary mode, so its lowest one is left out of the rates."]}, "run_times": ["a search for a fragment's poses with the learned potential PET-MAD (138 atoms): 2,123 s on 16 vCPUs (Intel Xeon).", "a search for a step's saddles with the learned potential PET-MAD (138 atoms): 2,703 s on 16 vCPUs (Intel Xeon).", "rev-vdW-DF2 search for a saddle and its ends in our DFT code, with the learned potential PET-MAD choosing the steps (138 atoms): 2,151 s on 16 vCPUs (AMD EPYC).", "rev-vdW-DF2 relaxation of a slab in our DFT code (110 atoms): 31 s on 16 vCPUs (AMD EPYC).", "rev-vdW-DF2 single point on a slab in our DFT code, with a search for lower electronic states, 3 runs (110 to 138 atoms): 31 to 241 s each on 16 vCPUs (AMD EPYC).", "r²SCAN+rVV10 single point on a slab in our DFT code, with a search for lower electronic states, 2 runs (110 to 138 atoms): 165 to 346 s each on 16 vCPUs (AMD EPYC, Intel Xeon).", "optB88-vdW single point on a slab in our DFT code, with a search for lower electronic states, 2 runs (110 to 138 atoms): 66 to 69 s each on 16 vCPUs (AMD EPYC).", "RPBE single point on a slab in our DFT code, with a search for lower electronic states, 2 runs (110 to 138 atoms): 41 to 65 s each on 16 vCPUs (AMD EPYC).", "searches for saddles and their ends with a learned potential, and not DFT (138 atoms): 21 s on one shared H100.", "rev-vdW-DF2 force constants of an adsorbate by finite differences in our DFT code, 5 runs (138 atoms): 704 to 1,160 s each on 16 vCPUs (AMD EPYC, Intel Xeon)."]}